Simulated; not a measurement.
{"material": "amorphous SiO₂/largely crystalline HfO₂ with an oxide layer of 75% V and 25% Sc", "family": "dipole layers between amorphous silica and largely crystalline hafnia", "design": {"dopant": "V", "codopant": "Sc", "share": 25}, "added_cations_1e14_per_cm2": {"Sc": 1.81, "V": 5.44}, "method": "Learned potentials made this structure. NEP89 quenched the two films, and PET-MAD relaxed them, and then, with every mass set to 25 u, melted the middle of the stack at 5000 K, held it at 3200 K for 4.5 ps, cooled it to 1400 K in 9 ps and then to 100 K, and relaxed it. r²SCAN at 500 eV (PAW, Γ point, dipole correction) then relaxed it for up to 12 steps, towards 0.12 eV/Å. Atoms tagged 0 stayed where the potentials put them, and those tagged 2 moved as one body. The undoped stacks' and crystalline oxides' values were calculated beforehand in the DFT code, with the same PAW files. A threshold shift is the vacuum step of a blank, which is the same stack with a layer of HfO₂, less this stack's.", "check_against_measurements": "This method missed its check: for six elements, differences between mean shifts were 0.32 V off, where 0.25 was allowed and predicting no change gives 0.44. That supports a large change's direction, and not its size. The other quantities are unchecked. Measured with Sc alone, in other stacks: −0.05 V for a whole film of its oxide, with fixed charge taken out (Adachi et al., ECS Transactions 11(4), 157, 2007). No measured shift was compared for V.", "limits": "There is no silicon channel, gate metal or fixed charge, and the layer was put at the interface by hand. The potentials have no explicit long-range electrostatics. PET-MAD's energies favour large dipoles more than r²SCAN's do, so it probably exaggerates differences between layers. The slab's free faces can set its gap. The melt's height is fixed by an assumed volume for each oxide, which the added thickness mostly repeats.", "note": "This is one small glass. Its step scatters from glass to glass by 0.6 to 1.2 V, depending on the layer, so only the mean of many is a prediction. A state's shares are as the DFT code divides it among the atoms, and another division would give other shares.", "zero_of_the_shifts": "The blank only adds HfO₂ to HfO₂, which should shift nothing, yet its vacuum step lies 0.26 ± 0.05 V from that of the stack with no layer, for an unknown cause. So the zero of these shifts is unsure by about that much, and those from the blank were mostly more negative than the measured ones. This layer's mean shift is negative from the blank and positive from the stack with no layer, so the calculation doesn't show which way it moves a threshold.", "threshold_shift_of_all_cells_V": {"mean": -0.127, "standard_error": 0.072, "cells": 121, "mean_from_the_stack_with_no_layer": 0.141}, "r2SCAN": {"vacuum_step_hafnia_less_silica_eV": -0.308, "slab_gap_eV": 2.025, "highest_filled_state_shares": {"O": 0.95, "Si": 0.0, "Hf": 0.05, "V": 0.0, "Sc": 0.0}, "lowest_empty_state_shares": {"O": 0.26, "Si": 0.0, "Hf": 0.02, "V": 0.71, "Sc": 0.01}, "threshold_shift_V": -0.488, "largest_force_left_eV_per_angstrom": 0.877, "dopants": {"Sc": {"effective_coordination_number": 4.96, "oxygen_bond_angstrom": 2.099, "share_of_its_oxygens_on_Si": 0.0, "share_of_its_oxygens_on_Hf": 0.5}, "V": {"effective_coordination_number": 3.95, "oxygen_bond_angstrom": 1.731, "share_of_its_oxygens_on_Si": 0.0, "share_of_its_oxygens_on_Hf": 0.57}}, "Si_O_Si_bridges": 48, "oxygens_on_one_Si": 0, "O_O_bonds": 0}, "structure_from_the_learned_potentials": {"cell_angstrom": [10.5, 10.5, 30.0], "elements": "O Si O O Si O O O Si O O O Si Si O O Si O O Si Si Si O O O O O O O Si Si O O Si O Si Si O Si O O O O O O O Si O O Si O Si O Si O Si O O O Si O O O Si O O Si Si O O O O O O Hf O O Hf O Hf O Hf O O Hf O O O O O O Hf O O Hf Hf O O Hf O Hf O O O O O O Hf Hf Hf O Hf O Hf Hf O Hf O O O O Hf O O O Hf Hf O O Hf O O O Hf O O Hf O O O Hf O O O O V O O O V O O V V O O Sc O O O O O O V O O O Sc V O", "tags": "11101001111001111000000001101101110011010000100011111010011010010000101122212222121121212211212111112211211111222112112211221221122212111222122111111111111111111111111111", "positions_angstrom": [[0.373, 8.382, 12.532], [9.688, 9.436, 12.195], [5.978, 6.19, 9.273], [5.727, 4.44, 7.498], [4.08, 8.205, 11.855], [9.86, 3.636, 6.098], [4.069, 10.345, 7.836], [7.518, 7.857, 10.591], [0.686, 1.557, 12.037], [6.853, 3.898, 9.882], [5.595, 8.07, 12.519], [3.89, 1.062, 5.494], [5.192, 7.603, 6.282], [6.141, 1.198, 11.04], [0.969, 4.639, 10.138], [3.245, 5.712, 9.27], [1.642, 5.946, 9.403], [2.062, 2.992, 5.847], [9.553, 6.292, 6.256], [6.739, 4.906, 8.655], [4.602, 10.347, 6.291], [10.162, 10.208, 6.724], [0.714, 2.523, 8.034], [4.682, 3.587, 5.41], [3.867, 2.398, 7.752], [8.215, 8.989, 12.852], [2.212, 1.302, 12.48], [0.279, 1.008, 5.926], [8.935, 2.338, 9.345], [8.497, 8.644, 9.544], [3.622, 2.554, 6.133], [1.348, 7.204, 10.396], [4.848, 1.543, 11.97], [6.933, 8.717, 11.835], [6.201, 0.14, 6.459], [4.479, 6.776, 9.126], [1.309, 7.173, 12.021], [0.598, 1.43, 10.437], [4.22, 1.172, 8.778], [3.201, 0.994, 10.025], [7.399, 4.626, 5.522], [4.439, 8.884, 5.584], [8.222, 4.952, 7.969], [5.248, 6.187, 5.487], [5.685, 1.367, 9.475], [1.017, 6.368, 7.963], [5.783, 4.693, 5.905], [9.318, 7.638, 8.591], [0.597, 5.758, 12.448], [0.153, 4.465, 11.558], [3.59, 9.719, 11.99], [3.459, 0.774, 11.621], [10.159, 0.437, 12.629], [8.778, 4.847, 6.422], [6.496, 10.151, 11.265], [7.301, 9.563, 6.961], [8.658, 9.953, 6.183], [0.424, 3.113, 12.437], [2.878, 7.297, 12.503], [10.303, 7.266, 7.347], [7.443, 2.066, 11.472], [10.142, 0.188, 8.278], [4.367, 7.405, 7.652], [8.14, 3.161, 10.491], [7.586, 9.566, 8.564], [0.325, 8.695, 6.693], [10.347, 1.604, 9.045], [0.586, 2.57, 6.418], [9.074, 4.287, 11.192], [6.732, 8.081, 6.559], [9.451, 9.475, 10.577], [4.284, 7.88, 10.283], [8.728, 9.467, 22.576], [5.228, 6.744, 22.775], [1.729, 8.218, 24.161], [6.935, 2.84, 20.857], [3.47, 1.822, 24.585], [10.475, 0.382, 23.055], [5.221, 4.215, 22.578], [10.475, 5.631, 23.062], [3.555, 8.133, 20.607], [5.23, 8.218, 24.165], [1.151, 4.104, 15.615], [10.411, 5.302, 20.99], [6.976, 0.38, 23.062], [5.206, 5.856, 19.072], [6.974, 1.82, 24.59], [7.016, 5.412, 20.879], [10.478, 9.513, 24.528], [1.726, 6.744, 22.773], [1.755, 0.487, 19.08], [8.717, 4.027, 20.491], [1.725, 1.494, 22.769], [4.821, 8.836, 15.457], [8.722, 2.967, 24.166], [1.756, 9.42, 20.438], [8.765, 2.659, 19.023], [6.931, 0.083, 20.942], [5.109, 9.574, 20.402], [1.722, 5.443, 19.235], [1.722, 2.966, 24.162], [6.981, 9.514, 24.538], [5.179, 0.592, 19.046], [6.892, 8.245, 19.967], [3.478, 7.074, 24.585], [1.585, 8.01, 18.902], [4.277, 8.367, 18.139], [5.29, 4.213, 20.462], [10.376, 1.343, 19.151], [1.878, 3.867, 20.475], [10.474, 1.819, 24.586], [3.476, 5.631, 23.06], [8.727, 6.744, 22.774], [3.37, 6.756, 19.195], [7.06, 6.612, 18.867], [8.725, 1.497, 22.773], [0.002, 6.646, 19.446], [4.383, 2.733, 16.835], [3.48, 9.516, 24.536], [10.479, 7.072, 24.589], [0.183, 2.788, 20.573], [8.72, 9.245, 20.405], [5.233, 9.465, 22.58], [5.226, 1.493, 22.776], [3.07, 5.402, 17.143], [8.729, 8.218, 24.163], [6.975, 5.629, 23.063], [10.398, 8.101, 20.834], [1.598, 3.143, 18.23], [3.475, 0.38, 23.059], [6.966, 4.262, 24.539], [1.732, 9.465, 22.575], [8.754, 5.528, 19.04], [5.222, 2.968, 24.164], [3.359, 0.155, 16.881], [10.436, 0.112, 20.84], [0.09, 8.148, 16.778], [8.716, 4.217, 22.581], [6.98, 7.07, 24.59], [1.722, 4.215, 22.579], [7.028, 1.532, 19.294], [10.468, 4.262, 24.535], [3.471, 4.265, 24.536], [6.932, 7.06, 16.928], [10.269, 0.044, 17.213], [9.466, 0.17, 15.715], [7.869, 10.07, 15.808], [9.15, 7.048, 15.772], [9.755, 1.808, 15.035], [9.971, 3.544, 15.42], [2.062, 8.341, 16.241], [8.94, 4.661, 14.543], [7.893, 5.854, 15.47], [3.593, 9.041, 16.653], [6.913, 1.773, 17.056], [0.484, 6.173, 17.299], [3.398, 1.598, 18.386], [9.318, 8.097, 18.478], [3.447, 0.091, 20.995], [9.45, 3.732, 16.897], [7.015, 6.653, 14.35], [3.516, 5.372, 20.942], [8.613, 0.212, 19.077], [6.0, 3.162, 16.973], [6.087, 3.463, 18.688], [6.752, 4.53, 16.119], [3.628, 2.941, 20.045], [6.728, 8.433, 15.484], [1.597, 4.733, 17.257], [10.248, 9.363, 15.025]]}, "structure_after_r2SCAN": {"cell_angstrom": [10.5, 10.5, 30.0], "elements": "O Si O O Si O O O Si O O O Si Si O O Si O O Si Si Si O O O O O O O Si Si O O Si O Si Si O Si O O O O O O O Si O O Si O Si O Si O Si O O O Si O O O Si O O Si Si O O O O O O Hf O O Hf O Hf O Hf O O Hf O O O O O O Hf O O Hf Hf O O Hf O Hf O O O O O O Hf Hf Hf O Hf O Hf Hf O Hf O O O O Hf O O O Hf Hf O O Hf O O O Hf O O Hf O O O Hf O O O O V O O O V O O V V O O Sc O O O O O O V O O O Sc V O", "tags": "11101001111001111000000001101101110011010000100011111010011010010000101122212222121121212211212111112211211111222112112211221221122212111222122111111111111111111111111111", "positions_angstrom": [[0.394, 8.404, 12.518], [9.727, 9.464, 12.174], [5.987, 6.197, 9.256], [5.727, 4.44, 7.498], [4.112, 8.177, 11.857], [9.86, 3.636, 6.098], [4.069, 10.345, 7.836], [7.542, 7.864, 10.632], [0.717, 1.564, 12.038], [6.862, 3.902, 9.878], [5.62, 8.007, 12.503], [3.89, 1.062, 5.494], [5.192, 7.603, 6.282], [6.166, 1.178, 11.048], [0.957, 4.658, 10.12], [3.249, 5.706, 9.262], [1.646, 5.958, 9.404], [2.062, 2.992, 5.847], [9.553, 6.292, 6.256], [6.739, 4.906, 8.655], [4.602, 10.347, 6.291], [10.162, 10.208, 6.724], [0.714, 2.523, 8.034], [4.682, 3.587, 5.41], [3.867, 2.398, 7.752], [8.293, 8.975, 12.901], [2.237, 1.26, 12.452], [0.279, 1.008, 5.926], [8.939, 2.349, 9.335], [8.494, 8.641, 9.554], [3.622, 2.554, 6.133], [1.36, 7.217, 10.394], [4.867, 1.531, 11.958], [6.961, 8.707, 11.899], [6.201, 0.14, 6.459], [4.479, 6.776, 9.126], [1.324, 7.181, 12.021], [0.586, 1.408, 10.437], [4.22, 1.172, 8.778], [3.204, 0.985, 10.015], [7.399, 4.626, 5.522], [4.439, 8.884, 5.584], [8.222, 4.952, 7.969], [5.248, 6.187, 5.487], [5.694, 1.322, 9.479], [1.017, 6.368, 7.963], [5.783, 4.693, 5.905], [9.318, 7.638, 8.591], [0.597, 5.774, 12.427], [0.168, 4.474, 11.549], [3.646, 9.7, 11.97], [3.488, 0.75, 11.607], [10.19, 0.448, 12.661], [8.778, 4.847, 6.422], [6.554, 10.148, 11.332], [7.301, 9.563, 6.961], [8.658, 9.953, 6.183], [0.505, 3.128, 12.39], [2.891, 7.289, 12.503], [10.303, 7.266, 7.347], [7.452, 2.07, 11.461], [10.142, 0.188, 8.278], [4.367, 7.405, 7.652], [8.148, 3.166, 10.492], [7.586, 9.566, 8.564], [0.325, 8.695, 6.693], [10.347, 1.604, 9.045], [0.586, 2.57, 6.418], [9.085, 4.276, 11.208], [6.732, 8.081, 6.559], [9.45, 9.497, 10.569], [4.294, 7.873, 10.278], [10.488, 9.581, 22.729], [6.988, 6.858, 22.929], [3.489, 8.332, 24.314], [8.646, 2.97, 21.078], [5.23, 1.936, 24.738], [12.235, 0.496, 23.208], [6.981, 4.328, 22.732], [12.235, 5.744, 23.215], [5.29, 8.268, 20.556], [6.99, 8.331, 24.319], [3.078, 3.956, 15.842], [12.169, 5.418, 21.146], [8.736, 0.494, 23.216], [7.055, 5.956, 19.17], [8.734, 1.934, 24.743], [8.792, 5.547, 21.031], [12.238, 9.627, 24.682], [3.486, 6.857, 22.926], [3.463, 0.619, 19.154], [10.435, 4.147, 20.675], [3.485, 1.608, 22.922], [6.614, 8.954, 15.4], [10.482, 3.08, 24.319], [3.479, 9.555, 20.524], [10.412, 2.744, 19.302], [8.719, 0.208, 21.1], [6.871, 9.655, 20.611], [3.532, 5.58, 19.404], [3.482, 3.08, 24.316], [8.741, 9.627, 24.692], [6.936, 0.594, 19.205], [8.602, 8.379, 20.118], [5.238, 7.188, 24.738], [3.216, 8.167, 18.862], [6.043, 8.293, 18.035], [7.064, 4.335, 20.625], [12.079, 1.495, 19.207], [3.696, 3.976, 20.628], [12.235, 1.933, 24.739], [5.236, 5.745, 23.213], [10.487, 6.858, 22.928], [5.225, 6.803, 19.216], [8.938, 6.802, 18.951], [10.485, 1.611, 22.926], [1.759, 6.714, 19.596], [6.144, 2.71, 16.902], [5.24, 9.63, 24.69], [12.239, 7.185, 24.743], [1.997, 2.922, 20.586], [10.496, 9.358, 20.522], [6.993, 9.578, 22.733], [6.986, 1.607, 22.929], [4.93, 5.564, 17.284], [10.489, 8.331, 24.316], [8.735, 5.743, 23.217], [12.233, 8.238, 20.942], [3.654, 3.303, 18.403], [5.235, 0.494, 23.212], [8.726, 4.376, 24.693], [3.492, 9.579, 22.729], [10.51, 5.539, 19.137], [6.982, 3.082, 24.318], [5.119, 0.145, 17.039], [12.17, 0.247, 20.949], [2.019, 8.187, 16.935], [10.477, 4.33, 22.735], [8.74, 7.184, 24.744], [3.483, 4.329, 22.732], [8.745, 1.608, 19.53], [12.228, 4.376, 24.689], [5.231, 4.379, 24.69], [8.722, 7.147, 16.963], [11.975, -0.246, 17.223], [11.359, -0.015, 15.63], [9.727, 9.968, 15.534], [11.005, 7.055, 15.981], [11.72, 1.614, 14.929], [11.988, 3.18, 15.746], [3.888, 8.295, 16.214], [10.88, 4.428, 15.307], [9.724, 5.882, 15.799], [5.39, 9.077, 16.635], [8.7, 1.791, 17.213], [2.253, 6.106, 17.452], [5.203, 1.673, 18.556], [10.876, 8.03, 18.741], [5.174, 0.196, 21.137], [11.78, 2.736, 17.308], [8.966, 6.51, 14.474], [5.327, 5.501, 21.08], [10.374, 0.289, 19.163], [7.751, 3.147, 17.147], [7.678, 3.368, 18.882], [8.557, 4.595, 16.479], [5.422, 3.008, 20.287], [8.472, 8.403, 15.36], [3.495, 4.792, 17.412], [12.189, 9.206, 14.997]]}, "run_times": ["melt and quench of 2 cells with the learned potential PET-MAD, 64 runs (170 atoms): 3,135 to 6,532 s each on 4 vCPUs (AMD EPYC).", "r²SCAN relaxation, 127 runs (170 atoms): 95 to 1,466 s each on 16 vCPUs (AMD EPYC, Intel Xeon).", "HSE06 single point, 4 runs (170 atoms): 606 to 835 s each on 16 vCPUs (AMD EPYC)."]}